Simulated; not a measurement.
{"series": "Selective deposition: a molecule's loss from a layer of Si(nPr)Cl₃ [trichloro(propyl)silane] on each surface, by heat", "what_changes": "the surface", "about": "These values are gathered from the members' own records, and the series may have further members that aren't given here. A pair of members is compared in the methods that have both. The methods disagree on it if two put it in opposite orders, each by more than any stated margin, and it's otherwise too close to tell if one is within that margin. Signs are counted likewise. A percentage is null where the mean size is within the margin. Agreement between methods doesn't show that they're right.", "quantities": [{"quantity": "the energy of the fastest reaction's top, from the reactants, in eV", "methods_and_checks": ["Each member is the first loss from one small, full layer, of a molecule from its better-held half (or of the nearest pairs, for a disulfide). A molecule's going back as it came is left out of the losses by heat. Which sorts were searched depends on what lies near those molecules, such as a proton of the face's, so a difference between members may be their packings' doing. A lower path, or another reaction altogether, may exist. Plane-wave PAW DFT on slabs in the DFT code. Learned potentials proposed the structures, r²SCAN+rVV10 converged them, and any other method is a single point on those. Energies have no zero-point terms. The fastest of the searched reactions is taken for each member, by transition-state theory at 250 °C and 10 Pa, so its sort can change along the series. No rate can exceed the gas's collisions with a site. A star marks what is bound to the surface, and an amorphous face is one small patch, whose sites may not be typical. A product can fall back until its by-product leaves, or until a further step uses it up, which is assumed to take a second. An H atom that splits off an arriving molecule on a metal is assumed not to return. This method's transition states missed our check against measurements: r²SCAN+rVV10 put 18 of 19, mostly of small molecules on silicon and metals, lower against the gas than experiments do, and was off by 0.38 eV on average (76% of their mean size, or 3.7 decades in a rate at 250 °C), and rev-vdW-DF2 by 0.30 eV (59%). A second check judged r²SCAN+rVV10's mean errors by pass marks that we fixed beforehand. Its measurements are mostly of small molecules, and its desorptions mostly of weakly bound ones, near 200 K. The 55 free-energy barriers to desorption from metals were 22% off, mostly too high, which passes, but is no better than guessing one value for all (rev-vdW-DF2 was 30% off, mostly too low, and misses). Without Au and Ag r²SCAN+rVV10's error is 32%, which would miss. The 31 on bare oxides and graphite were 18% off, which passes (rev-vdW-DF2 was 29% off, and misses). The 20 prefactors of desorption were 1.5 decades off, mostly too high, which only just passes, but is no better than guessing one value for all. The 16 free-energy barriers to a first reaction on metals were 26% off, mostly too low, which misses (rev-vdW-DF2 was 26% off, mostly too low, and misses). The 14 free-energy barriers to a layer's decomposition on metals were 51% off, mostly too high, which misses, and is no better than guessing one value for all (rev-vdW-DF2 was 50% off, and misses). The worst was four times too high, in a perfect layer that left its fragments no free site, and 3 more layers gave no value. The 10 chances that a precursor reacts at a collision were 4.2 decades off, too high in 8, which misses, and is no better than guessing one value for all (rev-vdW-DF2 was 4.0 decades off, too high in 8, and misses). About half of those references are our estimates from the dose that saturates a face, whereas the calculation is for its best site. The 12 chances that H₂ or CH₄ reacts at a collision with a metal were 1.6 decades off, too high in 12, which passes (rev-vdW-DF2 was 1.0 decades off, too high in 10, and passes). The 43 full layers' densities were 27% off, which misses. On metals the outcome was right for 42 of 43 molecules that react on heating, and 18 of 27 that leave whole, which misses. Another 5 of its slowest cases hadn't ended. No rate was checked for a precursor of Mo, Ru or Hf, on a native oxide, or for any precursor on a layer. These are calculated steps on ideal slabs, and no forecast of whether or where a film grows, even where the methods agree. A rule that we built on such steps called 22 of 50 published cases of selective deposition rightly (44%), where always saying “no selectivity” gets 25."], "members": [{"member": "amorphous Al₂O₃ with 7.2 OH per nm²", "note": "C₃H₇Cl₂OSi* + H* → C₃H₈Cl₂OSi. In r²SCAN+rVV10 its products lie 1.02 eV above that top, which can matter more to its rate. The layer is crowded, in that its weakest molecule gains 0.4 eV less than a lone one in r²SCAN+rVV10. Any one molecule's loss can relieve that, so a fast loss may only thin the layer.", "r²SCAN+rVV10": 0.75, "rev-vdW-DF2": 0.67, "optB88-vdW": 0.66, "HSE06-D3(BJ)": 0.78, "ωB97M-V": 0.8}, {"member": "amorphous HfO₂ with 6.7 OH per nm²", "note": "C₃H₇Cl₂OSi* + H* → C₃H₈Cl₂OSi. In r²SCAN+rVV10 its products lie 1.48 eV above that top, which can matter more to its rate. The layer is crowded, in that its weakest molecule gains 0.5 eV less than a lone one in r²SCAN+rVV10. Any one molecule's loss can relieve that, so a fast loss may only thin the layer.", "r²SCAN+rVV10": 1.13, "rev-vdW-DF2": 1.08, "optB88-vdW": 1.09, "HSE06-D3(BJ)": 1.14, "ωB97M-V": 1.21}, {"member": "amorphous Si₃N₄ with 4.3 NH₂ and 4.3 NH per nm²", "note": "C₃H₈Cl₂NSi* + H* → C₃H₉Cl₂NSi. In r²SCAN+rVV10 its products lie 0.40 eV above that top, which can matter more to its rate. The layer is crowded, in that its weakest molecule gains 0.6 eV less than a lone one in r²SCAN+rVV10. Any one molecule's loss can relieve that, so a fast loss may only thin the layer.", "r²SCAN+rVV10": 2.75, "rev-vdW-DF2": 2.57, "optB88-vdW": 2.65, "HSE06-D3(BJ)": 2.74, "ωB97M-V": 2.85}, {"member": "bare Cu(111)", "note": "C₃H₇Cl₂Si* → C₃H₇* + Cl₂Si*. Its top has no imaginary vibration among the atoms that were moved, so it's very flat, or needs more of the face to move. Its cell is the wider one. In C₃H₇Cl₂Si* → C₃H₇* + Cl₂Si* nothing was followed to the gas. Its products lie where the path ended, which may be far above their lowest places. So the molecule may decompose nearly as fast as it crosses that top.", "r²SCAN+rVV10": 1.55, "rev-vdW-DF2": 1.49, "optB88-vdW": 1.53}, {"member": "bare Mo(110)", "note": "C₃H₇Si* → C₃H₇* + Si*. Its cell is the wider one. In C₃H₇Si* → C₃H₇* + Si* nothing was followed to the gas. Its products lie where the path ended, which may be far above their lowest places. So the molecule may decompose nearly as fast as it crosses that top.", "r²SCAN+rVV10": 2.07, "rev-vdW-DF2": 1.82, "optB88-vdW": 1.86}, {"member": "bare Ru(0001)", "note": "C₃H₇ClSi* → C₃H₇* + ClSi*. A stretch of its way has no located saddle, and a higher one may lie there. Its top has no imaginary vibration among the atoms that were moved, so it's very flat, or needs more of the face to move. Its cell is the wider one. In C₃H₇ClSi* → C₃H₇* + ClSi* nothing was followed to the gas. Its products lie where the path ended, which may be far above their lowest places. So the molecule may decompose nearly as fast as it crosses that top.", "r²SCAN+rVV10": 0.76, "rev-vdW-DF2": 0.72, "optB88-vdW": 0.77}, {"member": "bare W(110)", "note": "C₃H₇Si* → C₃H₇* + Si*. Its cell is the wider one. In C₃H₇Si* → C₃H₇* + Si* nothing was followed to the gas. Its products lie where the path ended, which may be far above their lowest places. So the molecule may decompose nearly as fast as it crosses that top.", "r²SCAN+rVV10": 1.62, "rev-vdW-DF2": 1.5, "optB88-vdW": 1.57}], "agreement": {"margin": 0.03, "all methods": {"on_each_member's_sign": {"agree": 7, "disagree": 0}, "on_each_pair's_order": {"agree": 19, "disagree": 0, "too_close_to_tell": 2}}, "rev-vdW-DF2 against r²SCAN+rVV10": {"on_each_member's_sign": {"agree": 7, "disagree": 0}, "on_each_pair's_order": {"agree": 19, "disagree": 0, "too_close_to_tell": 2}, "mean_difference": -0.111, "mean_absolute_difference_as_percent_of_the_mean_size": 7.3, "mean_absolute_difference_in_changes_between_members_as_percent_of_their_mean_size": 10.4}, "optB88-vdW against r²SCAN+rVV10": {"on_each_member's_sign": {"agree": 7, "disagree": 0}, "on_each_pair's_order": {"agree": 20, "disagree": 0, "too_close_to_tell": 1}, "mean_difference": -0.0714, "mean_absolute_difference_as_percent_of_the_mean_size": 4.9, "mean_absolute_difference_in_changes_between_members_as_percent_of_their_mean_size": 9.5}, "HSE06-D3(BJ) against r²SCAN+rVV10": {"on_each_member's_sign": {"agree": 3, "disagree": 0}, "on_each_pair's_order": {"agree": 3, "disagree": 0}, "mean_difference": 0.01, "mean_absolute_difference_as_percent_of_the_mean_size": 1.1, "mean_absolute_difference_in_changes_between_members_as_percent_of_their_mean_size": 2.0}, "ωB97M-V against r²SCAN+rVV10": {"on_each_member's_sign": {"agree": 3, "disagree": 0}, "on_each_pair's_order": {"agree": 3, "disagree": 0}, "mean_difference": 0.0767, "mean_absolute_difference_as_percent_of_the_mean_size": 5.0, "mean_absolute_difference_in_changes_between_members_as_percent_of_their_mean_size": 2.5}}}, {"quantity": "the fastest reaction's effective free-energy barrier G at 250 °C, in eV, such that its rate for a site is (kT/h) exp(−G/kT)", "methods_and_checks": ["Each member is the first loss from one small, full layer, of a molecule from its better-held half (or of the nearest pairs, for a disulfide). A molecule's going back as it came is left out of the losses by heat. Which sorts were searched depends on what lies near those molecules, such as a proton of the face's, so a difference between members may be their packings' doing. A lower path, or another reaction altogether, may exist. Plane-wave PAW DFT on slabs in the DFT code. Learned potentials proposed the structures, r²SCAN+rVV10 converged them, and any other method is a single point on those. Energies have no zero-point terms. The fastest of the searched reactions is taken for each member, by transition-state theory at 250 °C and 10 Pa, so its sort can change along the series. No rate can exceed the gas's collisions with a site. A star marks what is bound to the surface, and an amorphous face is one small patch, whose sites may not be typical. A product can fall back until its by-product leaves, or until a further step uses it up, which is assumed to take a second. An H atom that splits off an arriving molecule on a metal is assumed not to return. This method's transition states missed our check against measurements: r²SCAN+rVV10 put 18 of 19, mostly of small molecules on silicon and metals, lower against the gas than experiments do, and was off by 0.38 eV on average (76% of their mean size, or 3.7 decades in a rate at 250 °C), and rev-vdW-DF2 by 0.30 eV (59%). A second check judged r²SCAN+rVV10's mean errors by pass marks that we fixed beforehand. Its measurements are mostly of small molecules, and its desorptions mostly of weakly bound ones, near 200 K. The 55 free-energy barriers to desorption from metals were 22% off, mostly too high, which passes, but is no better than guessing one value for all (rev-vdW-DF2 was 30% off, mostly too low, and misses). Without Au and Ag r²SCAN+rVV10's error is 32%, which would miss. The 31 on bare oxides and graphite were 18% off, which passes (rev-vdW-DF2 was 29% off, and misses). The 20 prefactors of desorption were 1.5 decades off, mostly too high, which only just passes, but is no better than guessing one value for all. The 16 free-energy barriers to a first reaction on metals were 26% off, mostly too low, which misses (rev-vdW-DF2 was 26% off, mostly too low, and misses). The 14 free-energy barriers to a layer's decomposition on metals were 51% off, mostly too high, which misses, and is no better than guessing one value for all (rev-vdW-DF2 was 50% off, and misses). The worst was four times too high, in a perfect layer that left its fragments no free site, and 3 more layers gave no value. The 10 chances that a precursor reacts at a collision were 4.2 decades off, too high in 8, which misses, and is no better than guessing one value for all (rev-vdW-DF2 was 4.0 decades off, too high in 8, and misses). About half of those references are our estimates from the dose that saturates a face, whereas the calculation is for its best site. The 12 chances that H₂ or CH₄ reacts at a collision with a metal were 1.6 decades off, too high in 12, which passes (rev-vdW-DF2 was 1.0 decades off, too high in 10, and passes). The 43 full layers' densities were 27% off, which misses. On metals the outcome was right for 42 of 43 molecules that react on heating, and 18 of 27 that leave whole, which misses. Another 5 of its slowest cases hadn't ended. No rate was checked for a precursor of Mo, Ru or Hf, on a native oxide, or for any precursor on a layer. These are calculated steps on ideal slabs, and no forecast of whether or where a film grows, even where the methods agree. A rule that we built on such steps called 22 of 50 published cases of selective deposition rightly (44%), where always saying “no selectivity” gets 25."], "members": [{"member": "amorphous Al₂O₃ with 7.2 OH per nm²", "note": "C₃H₇Cl₂OSi* + H* → C₃H₈Cl₂OSi. In r²SCAN+rVV10 its products lie 1.02 eV above that top, which can matter more to its rate. In r²SCAN+rVV10 that rate is 10^2.5 s⁻¹. The layer is crowded, in that its weakest molecule gains 0.4 eV less than a lone one in r²SCAN+rVV10. Any one molecule's loss can relieve that, so a fast loss may only thin the layer.", "r²SCAN+rVV10": 1.1, "rev-vdW-DF2": 0.87, "optB88-vdW": 1.15, "HSE06-D3(BJ)": 1.24, "ωB97M-V": 1.19}, {"member": "amorphous HfO₂ with 6.7 OH per nm²", "note": "C₃H₇Cl₂OSi* + H* → C₃H₈Cl₂OSi. In r²SCAN+rVV10 its products lie 1.48 eV above that top, which can matter more to its rate. In r²SCAN+rVV10 that rate is 10^-5.4 s⁻¹. The layer is crowded, in that its weakest molecule gains 0.5 eV less than a lone one in r²SCAN+rVV10. Any one molecule's loss can relieve that, so a fast loss may only thin the layer.", "r²SCAN+rVV10": 1.91, "rev-vdW-DF2": 1.64, "optB88-vdW": 1.96, "HSE06-D3(BJ)": 1.97, "ωB97M-V": 2.08}, {"member": "amorphous Si₃N₄ with 4.3 NH₂ and 4.3 NH per nm²", "note": "C₃H₈Cl₂NSi* + H* → C₃H₉Cl₂NSi. In r²SCAN+rVV10 its products lie 0.40 eV above that top, which can matter more to its rate. In r²SCAN+rVV10 that rate is 10^-13.1 s⁻¹. The layer is crowded, in that its weakest molecule gains 0.6 eV less than a lone one in r²SCAN+rVV10. Any one molecule's loss can relieve that, so a fast loss may only thin the layer.", "r²SCAN+rVV10": 2.71, "rev-vdW-DF2": 2.53, "optB88-vdW": 2.62, "HSE06-D3(BJ)": 2.7, "ωB97M-V": 2.81}, {"member": "bare Cu(111)", "note": "C₃H₇Cl₂Si* → C₃H₇* + Cl₂Si*. Its top has no imaginary vibration among the atoms that were moved, so it's very flat, or needs more of the face to move. No value is given, since a reaction is crossed far faster than any lasts, so that the rate would rest on what happens next. Its cell is the wider one. In C₃H₇Cl₂Si* → C₃H₇* + Cl₂Si* nothing was followed to the gas. Its products lie where the path ended, which may be far above their lowest places. So the molecule may decompose nearly as fast as it crosses that top."}, {"member": "bare Mo(110)", "note": "C₃H₇Si* → C₃H₇* + Si*. No value is given, since a reaction is crossed far faster than any lasts, so that the rate would rest on what happens next. Its cell is the wider one. In C₃H₇Si* → C₃H₇* + Si* nothing was followed to the gas. Its products lie where the path ended, which may be far above their lowest places. So the molecule may decompose nearly as fast as it crosses that top."}, {"member": "bare Ru(0001)", "note": "C₃H₇ClSi* → C₃H₇* + ClSi*. A stretch of its way has no located saddle, and a higher one may lie there. Its top has no imaginary vibration among the atoms that were moved, so it's very flat, or needs more of the face to move. No value is given, since a reaction is crossed far faster than any lasts, so that the rate would rest on what happens next. Its cell is the wider one. In C₃H₇ClSi* → C₃H₇* + ClSi* nothing was followed to the gas. Its products lie where the path ended, which may be far above their lowest places. So the molecule may decompose nearly as fast as it crosses that top."}, {"member": "bare W(110)", "note": "C₃H₇Si* → C₃H₇* + Si*. No value is given, since a reaction is crossed far faster than any lasts, so that the rate would rest on what happens next. Its cell is the wider one. In C₃H₇Si* → C₃H₇* + Si* nothing was followed to the gas. Its products lie where the path ended, which may be far above their lowest places. So the molecule may decompose nearly as fast as it crosses that top."}], "agreement": {"margin": 0.05, "all methods": {"on_each_member's_sign": {"agree": 3, "disagree": 0}, "on_each_pair's_order": {"agree": 3, "disagree": 0}}, "rev-vdW-DF2 against r²SCAN+rVV10": {"on_each_member's_sign": {"agree": 3, "disagree": 0}, "on_each_pair's_order": {"agree": 3, "disagree": 0}, "mean_difference": -0.227, "mean_absolute_difference_as_percent_of_the_mean_size": 11.9, "mean_absolute_difference_in_changes_between_members_as_percent_of_their_mean_size": 5.6}, "optB88-vdW against r²SCAN+rVV10": {"on_each_member's_sign": {"agree": 3, "disagree": 0}, "on_each_pair's_order": {"agree": 3, "disagree": 0}, "mean_difference": 0.00333, "mean_absolute_difference_as_percent_of_the_mean_size": 3.3, "mean_absolute_difference_in_changes_between_members_as_percent_of_their_mean_size": 8.7}, "HSE06-D3(BJ) against r²SCAN+rVV10": {"on_each_member's_sign": {"agree": 3, "disagree": 0}, "on_each_pair's_order": {"agree": 3, "disagree": 0}, "mean_difference": 0.0633, "mean_absolute_difference_as_percent_of_the_mean_size": 3.7, "mean_absolute_difference_in_changes_between_members_as_percent_of_their_mean_size": 9.3}, "ωB97M-V against r²SCAN+rVV10": {"on_each_member's_sign": {"agree": 3, "disagree": 0}, "on_each_pair's_order": {"agree": 3, "disagree": 0}, "mean_difference": 0.12, "mean_absolute_difference_as_percent_of_the_mean_size": 6.3, "mean_absolute_difference_in_changes_between_members_as_percent_of_their_mean_size": 5.0}}}]}